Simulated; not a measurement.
{"formula": "Nb2F13", "space_group": "P-1", "property": "magnetic ordering temperature, exchange couplings and magnons", "method": {"name": "r²SCAN+rVV10 fit to collinear orders' energies, with a classical Monte Carlo", "program": "The DFT code and UppASD 6.0.2", "known_error": "Our tests had too few crystals with such spins to give its error."}, "notes": ["These values belong to the calculated collinear order, which may well not be the real one, and another order would have others.", "The couplings are from the energies of collinear orders, with the relaxed crystal held. 14 runs were made, in cells of up to 30 atoms. The k-meshes have 30 to 36 points.", "They are fitted to E = −Σ J e·e over pairs of unit vectors, so a positive J favours parallel spins. There are 7 couplings, out to 8.9 Å, which take in those of longer bonds. The fit has no separate term for one bond within that reach, at 8.52 Å, so its coupling is either missing or taken in by others. They have as many terms as there are energies, so nothing tests the fit.", "The model leaves out anisotropy, which can hold a collinear order against a small gain.", "The Curie–Weiss temperature is much rougher than an ordering temperature, and can have the wrong sign where couplings compete.", "A coupling's neighbours are the number of such pairs that an atom of its first site has, on average.", "With the same couplings, quantum spins S would have mean-field and Curie–Weiss temperatures (S + 1)/S times as large as these classical ones.", "An element's sites are numbered as they come in the structure.", "The remaining notes are on the crystal's structure and ground state.", "Where the moments lie on non-metals, the gap in r²SCAN+rVV10 can be far narrower than a hybrid functional's.", "r²SCAN+rVV10 can choose the wrong magnetic order, or give one to a crystal that really has none."], "caution": "Some of these results are doubtful; see the notes after them.", "structure": {"cell": {"a": 5.034, "b": 6.056, "c": 7.068, "alpha": 71.86, "beta": 86.47, "gamma": 79.97}, "sites": [["Nb", "2i", 0.1687, 0.8691, 0.3295], ["F", "1a", 0, 0, 0], ["F", "2i", 0.0395, 0.6239, 0.2887], ["F", "2i", 0.0642, 0.1981, 0.1793], ["F", "2i", 0.1904, 0.0852, 0.5212], ["F", "2i", 0.3445, 0.6729, 0.5556], ["F", "2i", 0.3798, 0.568, 0.9552], ["F", "2i", 0.4896, 0.8694, 0.1917]], "relaxed_in": "r²SCAN+rVV10", "starting_structure": "a calculated one from the Alexandria database"}, "values": {"curie_temperature_K": null, "mean_field_temperature_K": null, "curie_weiss_temperature_K": 0.57, "model_keeps_the_order": false, "magnon_bandwidth_meV": null, "mean_spins_with_what_they_induce_μB": {"F1": 1.0}, "chief_couplings": [{"pair": "F1–F1", "distance_Å": 5.03, "neighbours": 2, "J_meV": 0.0}, {"pair": "F1–F1", "distance_Å": 6.06, "neighbours": 2, "J_meV": 0.0}, {"pair": "F1–F1", "distance_Å": 7.07, "neighbours": 2, "J_meV": 0.07}, {"pair": "F1–F1", "distance_Å": 7.17, "neighbours": 2, "J_meV": 0.0}, {"pair": "F1–F1", "distance_Å": 7.74, "neighbours": 2, "J_meV": 0.0}, {"pair": "F1–F1", "distance_Å": 8.42, "neighbours": 2, "J_meV": 0.0}, {"pair": "F1–F1", "distance_Å": 8.89, "neighbours": 2, "J_meV": 0.0}]}, "ground_state": {"method": "r²SCAN+rVV10", "program": "dft", "energy_above_hull_meV_per_atom": 81, "magnetic_order": "ferromagnetic", "kind_of_order_is_decided_in_this_method": false}, "notes_on_the_results": {"notes": ["No d or f shell in it has a moment of over 0.25 μB, so the model takes the atoms with the largest moments for its spins. Such moments needn't act as rigid spins, so its temperatures may be far off.", "All of one atom's couplings add up to: F1 +0.15 meV.", "Cooled in UppASD, the model ends in a spiral or canted state, under 0.01 meV per spin below this order. That gain is 2.7% of the cooled state's energy. In that state the F1–F1 pairs at 6.06 Å that are parallel in this order have a mean cosine of +0.12, and the F1–F1 pairs at 7.17 Å that are parallel in this order have a mean cosine of −0.80.", "In a classical Monte Carlo (UppASD) the cooled state orders at 0.12 K, against 0.59 K in mean field. Since that state isn't the collinear order that was calculated, neither of its temperatures is given as a value. In one direction its order has next to no stiffness, since its layers or chains are hardly coupled or since couplings cancel, and a lone layer or chain of such spins never quite orders. So the Monte Carlo's figure is only an estimate: the temperature at which the order spreads across the finite sample that was simulated, or across one of its layers. Whether and where the real crystal orders would depend on its anisotropy and on quantum fluctuations, which are left out.", "The remaining notes are on the crystal's structure and ground state.", "The magnetic order is undecided, since the lowest states are too close to rank with confidence."]}, "run_times": {"this_property": ["r²SCAN+rVV10 single point, 14 runs (30 atoms, spin-polarised): from 10 s (30 k-points) to 18 s (36 k-points) on 16 vCPUs (AMD EPYC), summing to 3.1 min.", "UppASD, classical Heisenberg Monte Carlo temperature scan with the model's ground state (1 spin and 7 couplings per cell, supercells of some thousands of spins): 16 s on 16 vCPUs (Intel Xeon).", "Together these used 54 vCPU-minutes."]}}